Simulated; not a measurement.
{"formula": "SrRhIrSn2", "space_group": "P4/nmm", "property": "orbital make-up of the electronic states", "method": {"name": "r²SCAN, with Löwdin's projections of the states", "program": "our DFT code", "known_error": "In our tests on 61 crystals, our DFT code and VASP agreed within 0.05 eV on a centre and 1 point on a share nine times in ten, but another choice of orbitals often changes a share by 10 to 60% of itself, and typically moves a centre by 0.1 eV, or by 0.3 for an early metal's d and 0.7 for a metal's p."}, "notes": ["Our DFT code projects the states on free atoms' orbitals, made orthogonal by Löwdin's method, and our own script averages over energy, so counts and shares are approximate.", "A shell's centre is the mean energy of the middle 80% of its filled states, over all its element's atoms, and its marks are the means around their 10% and 90% points. Its count includes its share of the bonds, so a formally empty shell has one too.", "Energies are from the Fermi level, and states are counted down to −12 eV, or −17 for Sn 5s and Sn 5p. A shell may have gaps between its marks, so its centre is a mean and needn't be a level. Weight in a distant band can pull a mark far out, and the centre too.", "Densities of states are of both spins, and are converged to about 5%, except beside narrow peaks and in dips. Those at the Fermi level are averaged over about 0.1 eV, so beside a steep edge they take in its tail.", "The rest of the states lies in shells that aren't named, such as most elements' outer s, or in no orbital, as between the atoms. Most metals' empty p shells aren't projected on, so their neighbours' counts and shares take in part of that weight.", "The empty d shell of Sr is projected on for the shares, and not for the counts.", "The d shell of Sr is wide enough to take in part of the neighbours' states, so its weight at the Fermi level can be too high.", "These states are calculated without spin–orbit coupling, which would split Ir 5d and Sn 5p."], "values": {"filled_shells": {"Rh 4d": {"electrons_per_atom": 8.6, "centre_eV": -2.41, "lower_mark_eV": -3.9, "upper_mark_eV": -1.3}, "Ir 5d": {"electrons_per_atom": 8.3, "centre_eV": -2.5, "lower_mark_eV": -4.3, "upper_mark_eV": -1.1}, "Sn 5s": {"electrons_per_atom": 1.4, "centre_eV": -7.92, "lower_mark_eV": -9.6, "upper_mark_eV": -3.4}, "Sn 5p": {"electrons_per_atom": 2.8, "centre_eV": -3.3, "lower_mark_eV": -5.8, "upper_mark_eV": -0.7}}, "states_at_the_fermi_level_per_eV_per_atom": 0.47, "mean_states_per_eV_per_atom_in_ranges_from_the_fermi_level": {"−1.5 to 0 eV": 0.5, "−0.3 to 0 eV": 0.45, "0 to 0.3 eV": 0.58, "0 to 1.5 eV": 0.5}, "shares_at_the_fermi_level_percent": {"Sn 5p": 34, "Ir 5d": 22, "Sr 4d": 17, "Rh 4d": 15, "Sn 5s": 4, "the rest": 8}, "states_at_the_fermi_level_per_eV_per_atom_of_its_element": {"Sr 4d": 0.39, "Rh 4d": 0.35, "Ir 5d": 0.52, "Sn 5s": 0.045, "Sn 5p": 0.4}}, "structure": {"origin_choice": 2, "cell": {"a": 4.554, "c": 10.733}, "sites": [["Sr", "2c", 0.25, 0.25, 0.2459], ["Rh", "2a", 0.75, 0.25, 0], ["Ir", "2c", 0.25, 0.25, 0.631], ["Sn", "2b", 0.75, 0.25, 0.5], ["Sn", "2c", 0.25, 0.25, 0.8762]], "relaxed_in": "r²SCAN", "starting_structure": "a calculated one from the Open Quantum Materials Database"}, "ground_state": {"method": "r²SCAN", "program": "our DFT code", "energy_above_hull_meV_per_atom": 0, "magnetic_order": "none"}, "notes_on_the_results": {"notes": ["Within 1.5 eV of the Fermi level the density of states, per eV and atom and averaged over about 0.1 eV, is highest (1.21) at the lower end of that range. Within 1.5 eV of the Fermi level it is lowest (0.41) at +0.95 eV."]}, "run_times": {"this_property": ["Our DFT code, r²SCAN single point with density of states, 2 runs (10 atoms, 256 k-points, 1,350-point k-mesh for the density of states): 17 to 20 s each on 16 vCPUs (AMD EPYC).", "Of these, the runs added for the analysis of the shells (methods run: r²SCAN) used 4.5 vCPU-minutes.", "Of these, the runs added for the analysis of the Fermi level (methods run: r²SCAN) used 5.3 vCPU-minutes.", "A calculation may also rest on runs that weren't added for it."]}}